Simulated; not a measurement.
{"formula": "Na2Sc2PaS6", "space_group": "C2/m", "property": "magnetic ordering temperature, exchange couplings and magnons", "method": {"name": "r²SCAN fit to collinear orders' energies, with a classical Monte Carlo", "program": "The DFT code and UppASD 6.0.2", "known_error": "Our tests had too few crystals with such spins to give its error."}, "notes": ["These values belong to the calculated collinear order, which may well not be the real one, and another order would have others.", "The couplings are from the energies of collinear orders, with the relaxed crystal held. 10 runs were made, in cells of up to 22 atoms. The k-meshes have 40 to 48 points.", "The Curie–Weiss temperature is much rougher than an ordering temperature, and can have the wrong sign where couplings compete.", "With the same couplings, quantum spins S would have mean-field and Curie–Weiss temperatures (S + 1)/S times as large as these classical ones.", "The remaining notes are on the crystal's structure and ground state.", "Few compounds of Pa have been made, so a missing competing phase is likelier than usual.", "A partly filled 5f shell has several states in r²SCAN, and a calculation can end in one that is up to 0.1 eV per atom above the lowest, with another gap and another ranking of the magnetic orders.", "r²SCAN puts the filled 5f levels of protactinium too high and the empty ones too low, so the real gap may be much wider than r²SCAN's.", "The ground state's two gaps alone don't show whether spin–orbit coupling has inverted the bands.", "With spin–orbit coupling a gap in r²SCAN is usually too narrow, unless the bands are inverted, so it needn't be nearer the real one than the gap without.", "r²SCAN can choose the wrong magnetic order, or give one to a crystal that really has none."], "caution": "Some of these results are doubtful; see the notes after them.", "structure": {"cell": {"a": 6.64, "b": 11.58, "c": 7.026, "beta": 108.45}, "sites": [["Na", "4g", 0, 0.1663, 0], ["Sc", "4h", 0, 0.3336, 0.5], ["Pa", "2c", 0, 0, 0.5], ["S", "4i", 0.2722, 0, 0.2829], ["S", "8j", 0.242, 0.1742, 0.7161]], "relaxed_in": "r²SCAN", "starting_structure": "a calculated one from the Alexandria database"}, "values": {"curie_temperature_K": null}, "ground_state": {"method": "r²SCAN", "program": "dft", "energy_above_hull_meV_per_atom": 29, "magnetic_order": "ferromagnetic", "kind_of_order_is_decided_in_this_method": false}, "notes_on_the_results": {"notes": ["Because of the f moments of Pa, none of the figures below is given as a value.", "They are fitted to E = −Σ J e·e over pairs of unit vectors, so a positive J favours parallel spins. There are 5 couplings, out to 8.9 Å, which take in those of longer bonds. They have as many terms as there are energies, so nothing tests the fit. The spins are Pa 1.0 μB, by the orders' net moments. Spin–orbit coupling is left out, and the functional describes the f moments of Pa badly, so what follows may be far from the truth.", "The chief couplings in meV, each with the first atom's number of such neighbours: Pa–Pa +1.24 (2 at 6.64 Å), +1.34 (4 at 6.67 Å), −0.02 (2 at 7.03 Å), +0.01 (2 at 7.99 Å), +0.01 (4 at 8.90 Å).", "All of one atom's couplings add up to: Pa +7.87 meV.", "In the model this order is stable against every small turn, so no spiral, canting or other order lies lower.", "In a classical Monte Carlo (UppASD) it orders at 16 K, against 30 K in mean field. In one direction its order has next to no stiffness, since its layers or chains are hardly coupled or since couplings cancel, and a lone layer or chain of such spins never quite orders. So the Monte Carlo's figure is only an estimate: the temperature at which the order spreads across the finite sample that was simulated, or across one of its layers. Whether and where the real crystal orders would depend on its anisotropy and on quantum fluctuations, which are left out. The Curie–Weiss temperature is +30 K for these classical spins.", "Magnons, by UppASD's linear spin-wave theory without anisotropy: their band is 24 meV wide, and the stiffness D of ħω = Dq² is 32 meV Å², the geometric mean of three principal values that run from 1.0 to 180. That is an exchange stiffness A of 0.05 pJ/m.", "The remaining notes are on the crystal's structure and ground state.", "The ground state's moments on protactinium are the spins alone, without the orbital moments that spin–orbit coupling brings. The real moments on protactinium, and their order, may be quite different, or they may vanish.", "The magnetic order is undecided, since the lowest states are too close to rank with confidence."]}, "run_times": {"this_property": ["r²SCAN single point, 10 runs (22 atoms, spin-polarised): from 7 s (40 k-points) to 30 s (48 k-points) on 16 vCPUs, summing to 2.5 min.", "UppASD, classical Heisenberg Monte Carlo temperature scan with the model's ground state and spin waves (1 spin and 7 couplings per cell, supercells of some thousands of spins): 38 s on 16 vCPUs (AMD EPYC).", "Together these used 50 vCPU-minutes."]}}